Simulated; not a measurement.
{"formula": "Rb3Pr3P4S16", "space_group": "P-1", "property": "band gap", "method": {"name": "HSE06, without phonons or spin–orbit coupling", "program": "our DFT code", "known_error": "In our tests on six semiconductors with 4f electrons in the core, HSE06's gap was narrower than the measured one, mostly an edge of absorption, by 0.35 eV on average and by up to 0.6."}, "notes": ["HSE06's band edges were sought on its k-mesh, at points where the ground state's bands lie at or near their edges, and where its own levels pointed to a narrower gap. So a place that symmetry doesn't fix is usually taken from those bands, and is only rough.", "Real 4f levels can lie within the gap, and absorb light below it.", "Coordinates of k are in the reciprocal axes of the conventional cell.", "The remaining notes are on the crystal's structure and ground state.", "Pr is calculated as trivalent, with its 4f electrons held in the core, so their moment and levels are left out. Its PAW file is pslibrary's, regenerated with an added f projector that was set by agreement with VASP."], "values": {"band_gap_eV": 3.27, "gap_type": "indirect, but nearly direct", "valence_top_at": "near k = (0.36, 0.19, 0.53)", "conduction_bottom_at": "zone-boundary point k = (0, 0.5, 0.5)", "least_direct_gap_eV": 3.29, "least_direct_gap_at": "near k = (0.28, 0.14, 0.47)"}, "structure": {"cell": {"a": 9.267, "b": 10.505, "c": 14.499, "alpha": 83.52, "beta": 87.93, "gamma": 80.34}, "sites": [["Rb", "2i", 0.1105, 0.1901, 0.2537], ["Rb", "2i", 0.231, 0.4207, 0.6492], ["Rb", "2i", 0.2934, 0.9181, 0.923], ["Pr", "2i", 0.2462, 0.4685, 0.9978], ["Pr", "2i", 0.2571, 0.7193, 0.2644], ["Pr", "2i", 0.2681, 0.9836, 0.5254], ["P", "2i", 0.0329, 0.2791, 0.9021], ["P", "2i", 0.0528, 0.7465, 0.489], ["P", "2i", 0.4944, 0.4281, 0.1848], ["P", "2i", 0.4928, 0.0647, 0.6853], ["S", "2i", 0.0011, 0.6839, 0.9612], ["S", "2i", 0.0589, 0.9133, 0.3959], ["S", "2i", 0.0581, 0.876, 0.1244], ["S", "2i", 0.0752, 0.5581, 0.1751], ["S", "2i", 0.1279, 0.5891, 0.4228], ["S", "2i", 0.1569, 0.2522, 0.4667], ["S", "2i", 0.1799, 0.747, 0.6011], ["S", "2i", 0.252, 0.2593, 0.883], ["S", "2i", 0.2732, 0.0803, 0.7038], ["S", "2i", 0.2862, 0.6311, 0.8281], ["S", "2i", 0.3957, 0.9414, 0.1949], ["S", "2i", 0.3943, 0.2885, 0.1389], ["S", "2i", 0.43, 0.4662, 0.314], ["S", "2i", 0.4436, 0.6016, 0.0959], ["S", "2i", 0.4476, 0.1016, 0.3789], ["S", "2i", 0.4511, 0.7852, 0.4058]], "relaxed_in": "r²SCAN+rVV10", "starting_structure": "a measured one from the Crystallography Open Database"}, "ground_state": {"method": "r²SCAN+rVV10", "program": "our DFT code", "energy_above_hull_meV_per_atom": 0, "band_gap_eV": 2.58, "magnetic_order_without_4f_moments": "none"}, "run_times": {"this_property": ["Our DFT code, HSE06 single point with band energies (52 atoms, 4 k-points, bands at 9 k-points): 48 min on 32 vCPUs (Intel Xeon)."]}}